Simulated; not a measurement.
{"formula": "LaNiSi", "space_group": "I4_1md", "property": "surface energy and work function", "of": {"face": "(0 0 1)", "terminations": ["La, with Si at 1.11 Å beneath it as cut", "Ni, with Si at 1.12 Å beneath it as cut"]}, "method": {"name": "r²SCAN on a slab", "program": "dft", "known_error": "In our r²SCAN tests, work functions were 0.2 eV too low on average and up to 0.7 (37 faces of 16 crystals), and five elements' mean surface energies within 21% of measurement; compounds' are untested."}, "notes": ["The slab has no spin, so any moment that Ni would take up at the face is left out.", "The surface stress is rough: in our test on one face of a metal, it went from 0.8 to 1.9 N/m with the mesh and the thickness.", "The cut breaks 22.7 La–Ni (3.22 Å), 11.4 La–Si (3.17 Å) and 5.7 Ni–Si (2.36 Å) bonds per nm², for the two new faces together.", "The slab's two sides differ, so its energy and stress are their means, and any pair of numbers is in the order of the terminations.", "The slab is bare and stoichiometric. A learned potential (PET-OMat) chose its cut and starting positions, from which r²SCAN relaxed it, with its middle held. A reconstruction may have been missed, and no other thickness was tried.", "The remaining notes are on the crystal's structure and ground state.", "A real form can lie above another if it is made at high pressure or temperature. DFT can also misrank two forms, as r²SCAN puts rutile above anatase, and hcp Co above bcc."], "caution": "The crystal's structure or ground state is in some doubt; see the notes after the results.", "values": {"mean_surface_energy_J_per_m2": 1.43, "work_function_eV": [2.35, 4.37], "mean_tensile_surface_stress_averaged_over_directions_N_per_m": 0.2, "outer_atoms_move_out_from_slab_middle_A": [{"La": -0.18}, {"Ni": -0.3}]}, "structure": {"cell": {"a": 4.193, "c": 13.943}, "sites": [["La", "4a", 0, 0, 0], ["Ni", "4a", 0, 0, 0.4097], ["Si", "4a", 0, 0, 0.5793]], "relaxed_in": "r²SCAN", "starting_structure": "a calculated one from the Materials Project", "slab": {"atoms": 12, "thickness_A": 13.9, "surface_cell": {"a": 4.19, "b": 4.19, "gamma": 90.0}}}, "ground_state": {"method": "r²SCAN", "program": "dft", "energy_above_hull_meV_per_atom": 26, "magnetic_order": "none"}, "notes_on_the_results": {"notes": ["The remaining notes are on the crystal's structure and ground state.", "The crystal lies 26 meV per atom above another structure of this formula, one from Alexandria in space group P2_13."]}, "run_times": {"this_property": ["The learned potential PET-OMat, first guess at the structure, which DFT may not use (6 atoms): 8 s on 4 vCPUs (AMD EPYC).", "The learned potential PET-OMat, screening and relaxations of candidate slabs, 3 runs (at most 112 atoms): from 19 s (1 face) to 4.5 min (12 faces) on 16 vCPUs, summing to 5.6 min.", "r²SCAN relaxation in a fixed cell, 3 runs (cell with vacuum): from 16 s (12 atoms, 81 k-points, 4 steps) to 70 s (24 atoms, 45 k-points, 5 steps) on 16 vCPUs (AMD EPYC), summing to 2.4 min.", "r²SCAN single point, 3 runs (cell with vacuum): from 15 s (12 atoms, 169 k-points) to 79 s (24 atoms, 104 k-points) on 16 vCPUs (AMD EPYC), summing to 2.6 min.", "r²SCAN single point, 3 runs (6 atoms): from 77 s (1,690 k-points) to 2.6 min (1,920 k-points) on 4 vCPUs (AMD EPYC), summing to 6.3 min.", "Together these used 3.2 vCPU-hours.", "These runs were for 3 cuts of its faces together."]}}